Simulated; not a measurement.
{"title": "F• breaking the last Ge–Si back bond of (*Si)GeF₃, from the Ge side, on Si₀.₅Ge₀.₅(100)-(2×1), with one F on each dimer atom (after 2 F₂), at site 3", "sort": "a radical's attack on the last back bond", "process": "chemical etching, by neutral molecules or atoms in a vacuum, with no ions, light or solvent", "equation": "(*Si)GeF₃ + F(g) → *Si• + GeF₄(g)", "notation": "A star marks an atom that is bound to the rest of the solid, a dot a dangling bond, and (g) one molecule or atom in the gas.", "surface": "Si₀.₅Ge₀.₅(100)-(2×1), with one F on each dimer atom. It was made from the H-ended face, with F in place of each H. The surface had already been through (*Si)₂(*SiF)GeF + F₂(g) → (*Si)₂GeF₂ + *SiF₂. Then came (*Si)₂GeF₂ + F₂(g) → (*Si)GeF₃ + *SiF. Each earlier step gave the lowest such product that a search found, whatever its barrier.", "molecules": ["F, fluorine atom"], "series": [{"series": "A radical breaks one of a surface atom's bonds (the surface: Si₀.₅Ge₀.₅(100)-(2×1), with one F on each dimer atom; the site: 3; the bond: to *Si (a back bond); the atom's end groups: F₃; the atom's bonds to the solid: 1; the atom that the radical attacks: the reacting one; the earlier steps: 2 × F₂)", "what_changes": "the etchant", "here": "F"}, {"series": "A radical breaks one of a surface atom's bonds (the etchant: F; the atom's end groups: F₃; the atom's bonds to the solid: 1; the atom that the radical attacks: the reacting one; the earlier steps: 2 × F₂; the kind of bond: one to the solid)", "what_changes": "the surface and its site", "here": "Si₀.₅Ge₀.₅(100)-(2×1), with one F on each dimer atom; site 3; (*Si)GeF₃; bond to *Si (a back bond)"}, {"series": "A radical breaks one of a surface atom's bonds (the etchant: F; the surface: Si₀.₅Ge₀.₅(100)-(2×1), with one F on each dimer atom; the site: 3; the atom's end groups at first: F; the atom that the radical attacks: the reacting one; the kind of bond: one to the solid; the earlier steps' gas: F₂)", "what_changes": "the number of earlier steps on that atom, and where an atom has unlike bonds the one that breaks", "here": "2, (*Si)GeF₃, bond to *Si (a back bond)"}, {"series": "A radical breaks one of a surface atom's bonds (the etchant: X; the surface: Si₀.₅Ge₀.₅(100)-(2×1), with one X on each dimer atom; the site: atom 50, (*Si)GeX₃; the bond: to *Si (a back bond); the atom's end groups: X₃; the atom's bonds to the solid: 1; the atom that the radical attacks: the reacting one; the earlier steps: 2 × X₂)", "what_changes": "the halogen X", "here": "F"}], "method": {"slab": "The slab was cut from the bulk crystal, with 7 atomic layers and an H-capped back. The lowest 2 layers and their H are held. For this record DFT relaxed all but the 32 held atoms of the slab's 84 (Ge₂₈Si₂₈H₁₆F₁₂), in a periodic cell of 11.07 by 11.07 Å at 90° (1.22 nm²) that is 27.5 Å high.", "dft": "Plane-wave PAW DFT, with a cutoff of 570 eV (around which the plane waves fade out), a 2×2 mesh of k-points shifted from Γ by 0.5 and 0.5 of a step, Gaussian smearing of 0.01 eV and a dipole correction. Each gas is one molecule in a box, at the same cutoff. Structures were converged on r²SCAN+rVV10's own forces, to 0.03 eV/Å unless a doubt says otherwise, by our optimiser, in which a learned potential only chooses the next point. Each energy is then a single point with a search for lower electronic states, magnetic ones included. The values in HSE06-D3(BJ), rev-vdW-DF2 and RPBE are such single points on r²SCAN+rVV10's structures, and not those methods' own minima or saddles. RPBE has no dispersion term, so can put a state that dispersion binds, as it does a large adsorbed molecule, far too high.", "search": "Paths were searched with the potential PET-MAD (PET-MAD-S 1.6, learned from r²SCAN without spin), with D3(BJ) added. From 1 choice of reacting atoms it relaxed 96 poses with the bonds half made, tried to climb from 2 of them to saddles, and drove the bonds from 10 other starts, and found 5 paths, repeats included. One of the lowest paths was then tried in DFT. A path, or another reaction altogether, may exist. Beside those counts, a second search from 21 new starts, with another learned potential, offered DFT no further path. Paths that begin after some other reaction were refused. The lowest product was also sought by a second search, from new starts. In a further try DFT led the etchant to the bond along 5 open lines, which PET-MAD had helped to choose. On a line, one of the etchant's atoms was held near points 0.2 Å apart while the rest relaxed roughly, and was then let go. Saddles were sought freely from the humps of any line that ended as asked. Of 5 starts, none gave the step's new bonds with no other change, and 5 took the etchant to another atom or bond.", "zero_point_terms": "They are harmonic, from the vibrations of 9 atoms at and around the reacting bonds, with all the others held.", "warnings": "The optimiser's points go through the program's interface for dynamics, which can warn of a trajectory's energy whenever the search jumps to an unrelated structure. A real change of electronic state at a given structure shows against its single point, and is then listed as a doubt."}, "known_errors": ["For five abstractions of H from silanes and germane by H or Br atoms in the gas, whose measured activation energies are 0.03 to 0.22 eV, r²SCAN+rVV10 and HSE06-D3(BJ) gave no barrier, and CCSD(T) on r²SCAN+rVV10's paths was 67% too low, so all missed our mark. The highest step of one atom's removal didn't predict the measured activation energies of eight whole etches of Si and SiO₂, and missed our mark. Three of those, all by halogens or their atoms, had a stage for which no path to a stable product was found, and the other five were off by 0.8 eV on average (about 80%).", "In a random 44 steps with a whole barrier, a harder search from another seed moved that by a mean 0.04 eV (3%), and lowered no highest saddle by over 0.05 eV, but in two it found only a barrier 0.3 or 0.5 eV (5 or 48%) higher. Of eight with a partial or stray path, it lowered one by 1.05 eV (75% of those barriers' mean). Of 11 with no barrier, it gave a saddle in one. ", "Energies are electronic ones, extrapolated to no smearing, with no zero-point, thermal or entropy terms and no spin–orbit coupling. They hold for this slab and coverage, and the slab's size wasn't varied for this case.", "A surface that earlier steps prepared may not be in its lowest form. ", "So the lack of a path doesn't show that this step is hard.", "The earlier steps leave the group in a pit, where its neighbours' new atoms can press on it, and its leaving relieves that strain. "], "doubts": ["Semilocal DFT spreads an unpaired electron too widely, which usually lowers a radical's barriers, and can remove them.", "The alloy is one random arrangement, with each layer half Ge and every dimer Si–Ge, whereas Ge gathers at a real face.", "Some of these results are doubtful; see the notes after them."], "reacting_bonds": {"mechanism_searched": "The radical binds to the reacting Ge atom, and the bond parts. An attack on the bond's other atom is another step.", "where_the_product's_search_began": "directly", "bonds_to_form": ["Ge50–F85"], "bonds_to_break": ["Ge50–Si42"]}, "outcome": "No path for this step was found, so the barrier is unknown. The search ended thus: “It reacted in another way first.” The product is the lowest that a separate search with the potential found, relaxed by DFT.", "values": [{"quantity": "barrier", "definition": "No path was found.", "eV": null}, {"quantity": "reaction energy", "definition": "The energy of the products apart less that of the reactants apart. It's negative where the step releases energy.", "eV": {"r²SCAN+rVV10": -2.74, "HSE06-D3(BJ)": -2.75, "rev-vdW-DF2": -3.05, "RPBE": -3.77}, "agreement": "The slab's 3 methods with dispersion agree on the sign, and span 0.31 eV, or 11% of r²SCAN+rVV10's value. RPBE, without dispersion, has the same sign as r²SCAN+rVV10.", "zero_point_term_to_add_eV": {"r²SCAN+rVV10": 0.04}}], "states": {"about": "All of these are r²SCAN+rVV10's, unless a key names another method. An atom's number is its place in the cell, and a bonded neighbour is any atom within about 1.3 times the sum of the covalent radii, which at a saddle can be a mere contact. Bader's charges are left out where their basins were doubtful, and on a slab with covalent bonds between like atoms, where their signs can mislead. Löwdin's are on another scale, and are too positive by the electrons that their orbitals miss, as their mean shows. Atoms' moments are Hirshfeld's. A slab's gap and edges are those of the whole thin slab at its k-points, surface states and underside included, so they aren't the material's own. Those points omit Γ, so they can overstate even the slab's gap, and serve only to compare states. Where a molecule has no bound empty level, its LUMO is a state of its box. The dipole is the whole cell's, and is positive where its positive end is on top.", "in_order": [{"state": "the surface before the step", "is": "a minimum", "lengths_Å": {"Ge50–Si42": 2.38}, "bonded_neighbours_Å": {"Si42": "Si49 2.35, Si34 2.37, Si37 2.37, Ge50 2.38", "Ge50": "F74 1.70, F83 1.74, F81 1.75, Si42 2.38"}, "loewdin_charges_e": {"Si42": -0.05, "Ge50": 1.48, "mean of all atoms": 0.04}, "gap_eV": {"r²SCAN+rVV10": 1.54, "HSE06-D3(BJ)": 1.96}, "band_edges_from_the_vacuum_eV": {"r²SCAN+rVV10": {"highest_filled": -7.15, "lowest_empty": -5.61}, "HSE06-D3(BJ)": {"highest_filled": -7.51, "lowest_empty": -5.55}}, "dipole_e_Å": -1.47}, {"state": "the arriving gas", "is": "an atom of F", "bonded_neighbours_Å": {"F85": "none"}, "loewdin_charges_e": {"F85": 0.0, "mean of all atoms": 0.0}, "moments_muB": {"molecule": 1.0, "F85": 1.0}}, {"state": "the surface after the step", "is": "a minimum", "bonded_neighbours_Å": {"Si42": "Si49 2.33, Si37 2.33, Si34 2.35"}, "loewdin_charges_e": {"Si42": 0.03, "mean of all atoms": 0.04}, "moments_muB": {"cell": 1.0, "Si42": 0.54}, "gap_eV": {"r²SCAN+rVV10": 0.93, "HSE06-D3(BJ)": 1.27}, "band_edges_from_the_vacuum_eV": {"r²SCAN+rVV10": {"highest_filled": -6.72, "lowest_empty": -5.79}, "HSE06-D3(BJ)": {"highest_filled": -7.0, "lowest_empty": -5.73}}, "dipole_e_Å": -1.26}, {"state": "the leaving gas", "is": "a molecule of GeF₄", "lengths_Å": {"Ge50–F85": 1.69}, "bonded_neighbours_Å": {"Ge50": "F83 1.69, F74 1.69, F81 1.69, F85 1.69", "F85": "Ge50 1.69"}, "loewdin_charges_e": {"Ge50": 2.04, "F85": -0.45, "mean of all atoms": 0.05}, "homo_lumo_gap_eV": {"r²SCAN+rVV10": 8.29, "HSE06-D3(BJ)": 9.84}}]}, "structures": {"about": "Positions in Å of the reacting groups and the atoms that hold them, with the vacuum along +z. The minima and saddles are r²SCAN+rVV10's. The slab is periodic in its plane, so two bonded atoms may be printed a cell apart.", "the surface before the step": "Si34 5.45 8.28 12.58; Si37 8.35 5.62 12.47; Si42 6.79 6.77 13.83; Si49 5.95 4.98 15.10; Ge50 7.04 8.16 15.75; F74 7.89 7.82 17.18; F81 7.32 9.86 15.45; F83 5.37 8.29 16.21", "the surface after the step": "Si34 5.53 8.30 12.60; Si37 8.31 5.57 12.41; Si42 6.89 6.81 13.79; Si49 6.05 5.10 15.14"}, "notes_on_the_results": {"doubts": ["One of the potential's lowest adsorbed complexes reacted as DFT relaxed it, by this step or another, so there may be a way with no barrier."]}, "run_times": ["r²SCAN+rVV10 relaxation, with the learned potential PET-MAD choosing the steps, 13 runs (80 to 85 atoms): 42 to 2,129 s each on 16 vCPUs (AMD EPYC, AMD EPYC 9755, Intel Xeon).", "r²SCAN+rVV10 single point, with a search for lower electronic states, 17 runs (80 to 85 atoms): 64 to 1,944 s each on 16 vCPUs (AMD EPYC, Intel Xeon, Intel Xeon 6975P-C).", "search for the lowest product with the learned potential PET-MAD and D3(BJ), 3 runs (82 to 85 atoms): 113 to 259 s each on 16 vCPUs (AMD EPYC, Intel Xeon).", "r²SCAN+rVV10 relaxation of a molecule in the DFT code, with the learned potential PET-MAD choosing the steps, 4 runs (1 to 5 atoms): 16 to 26 s each on 8 vCPUs (AMD EPYC).", "r²SCAN+rVV10 single point of a molecule in the DFT code, with a search for lower electronic states, 4 runs (1 to 5 atoms): 15 to 22 s each on 8 vCPUs (AMD EPYC).", "relaxations with the learned potential PET-MAD and D3(BJ) (84 atoms): 215 s on 8 vCPUs (AMD EPYC).", "search for the step's paths with the learned potential PET-MAD and D3(BJ), 2 runs (85 atoms): 945 to 1,418 s each on 16 vCPUs (AMD EPYC).", "starts for a second search with the learned potential PET-MAD and D3(BJ), 2 runs (85 atoms): 156 to 196 s each on 8 vCPUs (AMD EPYC).", "searches for saddles and their ends with a learned potential, and not DFT, 2 runs (85 atoms): 27 to 41 s each on one shared H100.", "r²SCAN+rVV10 search for saddles and their ends in the DFT code, with the learned potential PET-MAD choosing the steps, 3 runs (85 atoms): 3,384 to 13,241 s each on 16 vCPUs (AMD EPYC, Intel Xeon, Intel Xeon Platinum 8488C).", "first guesses at the step's saddles with the learned potential PET-MAD and D3(BJ) (85 atoms): 222 s on 16 vCPUs (AMD EPYC).", "relaxations with a learned potential, and not DFT (80 atoms): 5 s on one shared H100.", "checks of the proposed structures with the learned potential PET-MAD and D3(BJ) (85 atoms): 49 s on 8 vCPUs (AMD EPYC).", "rev-vdW-DF2 single point of a molecule in the DFT code, with a search for lower electronic states, 2 runs (1 to 5 atoms): 17 to 19 s each on 8 vCPUs (AMD EPYC, Intel Xeon).", "RPBE single point of a molecule in the DFT code, with a search for lower electronic states, 2 runs (1 to 5 atoms): 8 to 11 s each on 8 vCPUs (AMD EPYC).", "HSE06-D3(BJ) single point of a molecule in the DFT code, with a search for lower electronic states, 2 runs (1 to 5 atoms): 10 to 15 s each on 8 vCPUs (AMD EPYC).", "rev-vdW-DF2 single point, with a search for lower electronic states, 4 runs (80 to 85 atoms): 70 to 299 s each on 16 vCPUs (AMD EPYC, Intel Xeon).", "RPBE single point, with a search for lower electronic states, 4 runs (80 to 85 atoms): 70 to 555 s each on 16 vCPUs (AMD EPYC, Intel Xeon).", "HSE06-D3(BJ) single point, with a search for lower electronic states, 3 runs (80 to 85 atoms): 497 to 1,227 s each on 16 vCPUs (AMD EPYC, Intel Xeon).", "r²SCAN+rVV10 force constants by finite differences in the DFT code, 4 runs (80 to 85 atoms): 817 to 2,301 s each on 16 vCPUs (AMD EPYC 9755, Intel Xeon).", "r²SCAN+rVV10 force constants by finite differences in the DFT code, 2 runs (1 to 5 atoms): 24 to 125 s each on 8 vCPUs (AMD EPYC, Intel Xeon).", "HSE06-D3(BJ) single point, with a search for lower electronic states (84 atoms): 19 s on one H200.", "search for open lines to the bond with the learned potential PET-MAD and D3(BJ) (85 atoms): 535 s on 16 vCPUs (AMD EPYC).", "r²SCAN+rVV10 search for a direct attack in the DFT code, with the learned potential PET-MAD choosing the steps, 5 runs (85 atoms): 2,431 to 10,668 s each on 16 vCPUs (AMD EPYC, Intel Xeon)."]}